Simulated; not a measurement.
{"title": "GeH₄(g) + H* → GeH₃* + H₂(g), at a surface Si atom at a step's edge on H-covered Si(001)-2×1 with unrebonded SB steps", "sort": "exchange with a surface group", "process": "epitaxy on Si from the vapour, or its doping, pretreatment or contamination", "equation": "GeH₄(g) + H* → GeH₃* + H₂(g)", "surface": "H-covered Si(001)-2×1 with unrebonded SB steps: a strip of the top layer, three dimers long, that repeats every eight surface spacings. The steps cross its dimer rows, and each atom of their edges keeps a dangling bond. Each dangling bond bears H. The site is a surface Si atom at a step's edge. In the equation, * marks a group on the surface.", "molecules": ["germane"], "series": [{"series": "exchange with a surface group, as the face changes (reaction: GeH₄(g) + H* → GeH₃* + H₂(g); crystal: Si; cover of the other sites: H)", "what_changes": "the face", "here": "(001)-2×1 with unrebonded SB steps, at a surface Si atom at a step's edge"}, {"series": "exchange with a surface group, as the reaction changes (crystal: Si; face: (001)-2×1 with unrebonded SB steps; cover of the other sites: H; at a surface Si atom at a step's edge)", "what_changes": "the reaction", "here": "GeH₄(g) + H* → GeH₃* + H₂(g)"}], "method": {"slab": "The slab has 7 atomic layers, and was built at the bulk's r²SCAN+rVV10 lattice constants. Its lowest two layers are held, as is the underside's ending of H. The top's reconstruction and cover were chosen, and weren't tested against others. For this record DFT relaxed all but the 128 held atoms of the slab's 304 (Si₂₀₄H₁₀₀), in a periodic cell of 15.37 by 30.75 Å at 90° (4.73 nm²) that is 27.5 Å high.", "dft": "Plane-wave PAW DFT in our DFT code, with a cutoff of 510 eV (around which the plane waves fade out), the single k-point (0.25, 0.25), Gaussian smearing of 0.02 eV and a dipole correction. Each gas is one molecule in a box, at the same cutoff. Structures were converged on r²SCAN+rVV10's own forces, to 0.03 eV/Å unless a doubt says otherwise, by our optimiser, in which a learned potential only chooses the next point. Each energy is then a single point with a search for lower electronic states, magnetic ones included. The values in HSE06-D3(BJ), rev-vdW-DF2, RPBE and ωB97M-V are such single points on r²SCAN+rVV10's structures, and not those methods' own minima or saddles. RPBE has no dispersion term, so can put a state that dispersion binds, as it does a large adsorbed molecule, far too high.", "search": "Paths were searched with the potential PET-MAD (PET-MAD-S 1.6, learned from r²SCAN without spin), with D3(BJ) added. From 2 choices of reacting atoms it relaxed 112 poses with the bonds half made, tried to climb from 16 of them to saddles, and drove the bonds from 10 other starts, and found 7 paths, repeats included. The choices were of these sorts: the two bonds swap partners; the molecule's Ge atom gives one of its own H atoms to the leaving group, and takes the surface's. 4 of the lowest paths were then tried in DFT. The record gives one that runs downhill from the gas if there is one, and otherwise the lowest, preferring those without side reactions. Each saddle has a negative curvature in DFT, and was followed down on both sides. A lower path, or another reaction altogether, may exist. Any barrier between the gas and the path's start wasn't searched for in DFT.", "clusters": "A value “on a cluster” is the slab's in ωB97M-V, plus the named method's less ωB97M-V's on H14GeSi4, which is cut from each structure around the reacting atoms, with H on its 8 cut bonds. A gas is its own cluster. Those runs are our DFT code's, all-electron and scalar-relativistic, with the functionals in x2c-TZVPPall with added diffuse functions, and with no counterpoise correction. CCSD(T) is on restricted Hartree–Fock orbitals, with a frozen core and frozen natural orbitals, in x2c-TZVPPall, and MP2 adds the step to x2c-QZVPPall with diffuse functions, without extrapolating. Whatever the cluster leaves out, such as most of a molecule's binding by dispersion, stays the hybrid's. As a test of the cut, the change from r²SCAN+rVV10 to ωB97M-V in the reaction energy differs by 0.07 eV between cluster and slab, or 48% of that value.", "zero_point_terms": "They are harmonic, from the vibrations of 11 atoms at and around the reacting bonds, with all the others held. Each is for r²SCAN+rVV10's own states, and needn't suit a method whose value is between others.", "warnings": "The optimiser's points go through the program's interface for dynamics, which can warn of a trajectory's energy whenever the search jumps to an unrelated structure. A real change of electronic state at a given structure shows against its single point, and is then listed as a doubt."}, "known_errors": ["This sort of step hasn't been checked against measurements. Where 17 of our saddles' energies from the gas were set against experiments, mostly for small molecules on silicon and metals, r²SCAN+rVV10 was off by 0.38 eV on average (70% of their mean size), and too low in 16. On the same structures the error was 0.30 eV (55%) in rev-vdW-DF2, 0.28 eV (51%) in RPBE.", "In 94 random steps of this kind, a second search with two to four times the tries found a path more than 0.1 eV lower, or one with no barrier, in 6, where barriers averaged 1.0 eV. Six slower ones hadn't ended, and neither search can find a mechanism that wasn't among its routes.", "On our structures, mostly of non-metals, VASP's single points repeated 133 of r²SCAN+rVV10's barriers to 0.008 eV on average (1% of their mean size), and 159 reaction energies to 0.012 eV (1%). A finer k-mesh moved such values by under 0.01 eV on average (under 1%), and by 0.17 eV at most.", "Energies are electronic ones, extrapolated to no smearing, with no zero-point, thermal or entropy terms and no spin–orbit coupling. They hold for this slab and coverage, and the slab's size wasn't varied for this case."], "doubts": ["Some of these results are doubtful; see the notes after them."], "reacting_bonds": {"site_and_mechanism": "the molecule's Ge atom gives one of its own H atoms to the leaving group, and takes the surface's", "bonds_to_form": ["Ge305–Si27", "Ge305–H303", "H307–H306"], "bonds_to_break": ["Ge305–H306", "Ge305–H307", "Si27–H303"]}, "outcome": "Three saddles were found on the path.", "values": [{"quantity": "barrier, for a part of the step", "definition": "The energy of saddle 1 less that of the path's start. It's the path's largest rise from a minimum to a later saddle.", "eV": {"r²SCAN+rVV10": 2.07, "CCSD(T) on a cluster": 2.22, "HSE06-D3(BJ)": 2.15, "rev-vdW-DF2": 1.93, "RPBE": 1.97, "ωB97M-V": 2.25}, "agreement": "The slab's 4 methods with dispersion span 0.32 eV, or 15% of r²SCAN+rVV10's value.", "zero_point_term_to_add_eV": {"r²SCAN+rVV10": -0.12}}, {"quantity": "saddle's energy from the gas, for a part of the step", "definition": "The energy of saddle 1 less that of the reactants apart. It's negative where the saddle lies below the gas's level.", "eV": {"r²SCAN+rVV10": 1.87, "CCSD(T) on a cluster": 1.96, "HSE06-D3(BJ)": 1.85, "rev-vdW-DF2": 1.73, "RPBE": 2.15, "ωB97M-V": 1.98}, "agreement": "The slab's 4 methods with dispersion agree on the sign, and span 0.25 eV, or 13% of r²SCAN+rVV10's value. RPBE, without dispersion, has the same sign as r²SCAN+rVV10.", "zero_point_term_to_add_eV": {"r²SCAN+rVV10": -0.09}}, {"quantity": "reverse barrier, for a part of the step", "definition": "The energy of saddle 1 less that of the path's end. It's the largest such rise on the way back from the path's end.", "eV": {"r²SCAN+rVV10": 2.04, "CCSD(T) on a cluster": 2.17, "HSE06-D3(BJ)": 2.18, "rev-vdW-DF2": 1.93, "RPBE": 1.91, "ωB97M-V": 2.15}, "agreement": "The slab's 4 methods with dispersion span 0.25 eV, or 12% of r²SCAN+rVV10's value.", "zero_point_term_to_add_eV": {"r²SCAN+rVV10": -0.03}}, {"quantity": "largest rise", "definition": "Each method's own largest rise from one state to a later one, between the reactants and the products, among the states that it calculated. In r²SCAN+rVV10 it's from the path's start to saddle 1.", "eV": {"r²SCAN+rVV10": 2.07, "CCSD(T) on a cluster": 2.22, "HSE06-D3(BJ)": 2.15, "rev-vdW-DF2": 1.93, "RPBE": 2.15, "ωB97M-V": 2.25}, "agreement": "The slab's 4 methods with dispersion span 0.32 eV, or 15% of r²SCAN+rVV10's value.", "zero_point_term_to_add_eV": {"r²SCAN+rVV10": -0.12}}, {"quantity": "adsorption energy", "definition": "The energy of the path's start less that of the reactants apart. It's negative where the gas binds, before it reacts. Only places near the reacting sites were searched.", "eV": {"r²SCAN+rVV10": -0.2, "CCSD(T) on a cluster": -0.26, "HSE06-D3(BJ)": -0.3, "rev-vdW-DF2": -0.2, "RPBE": 0.18, "ωB97M-V": -0.28}, "agreement": "The slab's 4 methods with dispersion agree on the sign, and span 0.10 eV, or 50% of r²SCAN+rVV10's value. RPBE, without dispersion, has the opposite sign to r²SCAN+rVV10.", "zero_point_term_to_add_eV": {"r²SCAN+rVV10": 0.03}}, {"quantity": "reaction energy", "definition": "The energy of the products apart less that of the reactants apart. It's negative where the step releases energy. The surface after was relaxed from this path's end, and may not be in its lowest form.", "eV": {"r²SCAN+rVV10": -0.14, "CCSD(T) on a cluster": -0.16, "HSE06-D3(BJ)": -0.27, "rev-vdW-DF2": -0.16, "RPBE": 0.24, "ωB97M-V": -0.13}, "agreement": "The slab's 4 methods with dispersion agree on the sign, and span 0.14 eV, or 100% of r²SCAN+rVV10's value. RPBE, without dispersion, has the opposite sign to r²SCAN+rVV10.", "zero_point_term_to_add_eV": {"r²SCAN+rVV10": -0.09}}, {"quantity": "reaction energy before anything leaves", "definition": "The energy of the path's end less that of the reactants apart.", "eV": {"r²SCAN+rVV10": -0.17, "CCSD(T) on a cluster": -0.2, "HSE06-D3(BJ)": -0.32, "rev-vdW-DF2": -0.21, "RPBE": 0.24, "ωB97M-V": -0.17}, "agreement": "The slab's 4 methods with dispersion agree on the sign, and span 0.15 eV, or 88% of r²SCAN+rVV10's value. RPBE, without dispersion, has the opposite sign to r²SCAN+rVV10.", "zero_point_term_to_add_eV": {"r²SCAN+rVV10": -0.06}}, {"quantity": "desorption energy of what leaves", "definition": "The energy of the products apart less that of the path's end. It includes the surface's relaxation afterwards, and no barrier to it was searched for.", "eV": {"r²SCAN+rVV10": 0.02, "CCSD(T) on a cluster": 0.04, "HSE06-D3(BJ)": 0.05, "rev-vdW-DF2": 0.04, "RPBE": -0.01, "ωB97M-V": 0.04}, "agreement": "The slab's 4 methods with dispersion agree on the sign, and span 0.03 eV.", "zero_point_term_to_add_eV": {"r²SCAN+rVV10": -0.03}}], "notes": ["Where two minima follow each other on the path, the saddle between them wasn't located. They can differ in conformation or in bonding.", "No rate is given, since the barrier or the vibrations that were calculated don't support one."], "states": {"about": "All of these are r²SCAN+rVV10's, unless a key names another method. An atom's number is its place in the cell, and a bonded neighbour is any atom within about 1.3 times the sum of the covalent radii, which at a saddle can be a mere contact. Energies count from the surface before the step, with any arriving gas far away. An imaginary wavenumber is from DFT's curvature along a direction that the optimiser's model gave, so its size is a lower limit. Stiff vibrations are the harmonic ones above 1300 cm⁻¹, of the atoms around the reacting bonds alone. Bader's charges are left out where their basins were doubtful, and on a slab with covalent bonds between like atoms, where their signs can mislead. Löwdin's are on another scale, and are too positive by the electrons that their orbitals miss, as their mean shows. A slab's gap and edges are those of the whole thin slab at its k-points, surface states and underside included, so they aren't the material's own. Those points omit Γ, so they can overstate even the slab's gap, and serve only to compare states. Where a molecule has no bound empty level, its LUMO is a state of its box. The dipole is the whole cell's, and is positive where its positive end is on top.", "in_order": [{"state": "the surface before the step", "is": "a minimum", "lengths_Å": {"Si27–H303": 1.5}, "stiff_vibrations_per_cm": [2137, 2161], "bonded_neighbours_Å": {"Si27": "H303 1.50, Si59 2.34, Si3 2.36, Si58 2.36", "H303": "Si27 1.50"}, "loewdin_charges_e": {"Si27": 0.14, "H303": -0.05, "mean of all atoms": 0.04}, "gap_eV": {"r²SCAN+rVV10": 1.98, "HSE06-D3(BJ)": 2.43}, "band_edges_from_the_vacuum_eV": {"r²SCAN+rVV10": {"highest_filled": -5.4, "lowest_empty": -3.42}, "HSE06-D3(BJ)": {"highest_filled": -5.65, "lowest_empty": -3.22}}, "dipole_e_Å": 0.44}, {"state": "the arriving gas", "is": "a molecule of GeH₄", "lengths_Å": {"H307–H306": 2.48, "Ge305–H306": 1.52, "Ge305–H307": 1.52}, "stiff_vibrations_per_cm": [2165, 2175, 2176, 2176], "bonded_neighbours_Å": {"Ge305": "H306 1.52, H309 1.52, H308 1.52, H307 1.52", "H306": "Ge305 1.52", "H307": "Ge305 1.52"}, "loewdin_charges_e": {"Ge305": 0.39, "H306": -0.04, "H307": -0.04, "mean of all atoms": 0.04}, "homo_lumo_gap_eV": {"r²SCAN+rVV10": 8.5, "HSE06-D3(BJ)": 8.66}}, {"state": "the path's start", "is": "a minimum", "energy_eV": -0.2, "lengths_Å": {"Ge305–Si27": 3.98, "Ge305–H303": 3.1, "H307–H306": 2.48, "Ge305–H306": 1.52, "Ge305–H307": 1.52, "Si27–H303": 1.5}, "stiff_vibrations_per_cm": [2135, 2148, 2157, 2162, 2166, 2170], "bonded_neighbours_Å": {"Si27": "H303 1.50, Si59 2.34, Si3 2.36, Si58 2.37", "H303": "Si27 1.50", "Ge305": "H307 1.52, H308 1.52, H309 1.52, H306 1.52", "H306": "Ge305 1.52", "H307": "Ge305 1.52"}, "loewdin_charges_e": {"Si27": 0.13, "H303": -0.06, "Ge305": 0.37, "H306": -0.07, "H307": -0.05, "mean of all atoms": 0.04}, "gap_eV": {"r²SCAN+rVV10": 1.97, "HSE06-D3(BJ)": 2.43}, "dipole_e_Å": 0.46}, {"state": "saddle 1", "is": "a saddle", "energy_eV": 1.87, "lengths_Å": {"Ge305–Si27": 3.98, "Ge305–H303": 3.17, "H307–H306": 1.25, "Ge305–H306": 1.55, "Ge305–H307": 1.7, "Si27–H303": 1.5}, "angles_deg": {"H306–Ge305–Si27": 50, "H307–Ge305–Si27": 77, "H303–Si27–Ge305": 48, "H306–Ge305–H303": 51, "H307–Ge305–H303": 63, "Si27–H303–Ge305": 112, "Ge305–H306–H307": 74, "Ge305–H307–H306": 61}, "imaginary_wavenumber_per_cm": 1150, "stiff_vibrations_per_cm": [1601, 2061, 2113, 2134, 2142, 2163], "bonded_neighbours_Å": {"Si27": "H303 1.50, Si59 2.34, Si3 2.36, Si58 2.37", "H303": "Si27 1.50", "Ge305": "H308 1.53, H309 1.53, H306 1.55, H307 1.70", "H306": "Ge305 1.55", "H307": "Ge305 1.70"}, "loewdin_charges_e": {"Si27": 0.13, "H303": -0.06, "Ge305": 0.06, "H306": 0.07, "H307": 0.07, "mean of all atoms": 0.04}, "gap_eV": {"r²SCAN+rVV10": 1.97, "HSE06-D3(BJ)": 2.43}, "dipole_e_Å": 0.46}, {"state": "intermediate 1", "is": "a minimum", "energy_eV": 1.33, "lengths_Å": {"Ge305–Si27": 3.62, "Ge305–H303": 3.08, "H307–H306": 0.79, "Ge305–H306": 1.91, "Ge305–H307": 2.0, "Si27–H303": 1.5}}, {"state": "intermediate 2", "is": "a minimum", "energy_eV": 0.95, "lengths_Å": {"Ge305–Si27": 3.62, "Ge305–H303": 3.99, "H307–H306": 0.74, "Ge305–H306": 5.01, "Ge305–H307": 4.48, "Si27–H303": 1.5}, "other_bonds_since_the_reactants": "Si2–Ge305 and Si3–Ge305 formed"}, {"state": "saddle 2", "is": "a saddle", "energy_eV": 1.46, "lengths_Å": {"Ge305–Si27": 2.85, "Ge305–H303": 2.78, "H307–H306": 0.74, "Ge305–H306": 4.18, "Ge305–H307": 3.69, "Si27–H303": 1.5}, "angles_deg": {"H306–Ge305–Si27": 64, "H307–Ge305–Si27": 72, "H303–Si27–Ge305": 72, "H306–Ge305–H303": 48, "H307–Ge305–H303": 55, "Si27–H303–Ge305": 77, "Ge305–H306–H307": 45, "Ge305–H307–H306": 127}, "imaginary_wavenumber_per_cm": 46, "stiff_vibrations_per_cm": [1905, 1936, 2098, 2162, 4395], "bonded_neighbours_Å": {"Si27": "H303 1.50, Si58 2.38, Si3 2.38, Si59 2.38, Ge305 2.85", "H303": "Si27 1.50", "Ge305": "H309 1.57, H308 1.58, Si27 2.85", "H306": "H307 0.74", "H307": "H306 0.74"}, "loewdin_charges_e": {"Si27": 0.11, "H303": -0.04, "Ge305": 0.19, "H306": 0.03, "H307": 0.04, "mean of all atoms": 0.04}, "gap_eV": {"r²SCAN+rVV10": 1.6, "HSE06-D3(BJ)": 2.06}, "dipole_e_Å": 0.37}, {"state": "intermediate 3", "is": "a minimum", "energy_eV": 1.05, "lengths_Å": {"Ge305–Si27": 2.6, "Ge305–H303": 1.87, "H307–H306": 0.74, "Ge305–H306": 4.5, "Ge305–H307": 3.9, "Si27–H303": 1.59}}, {"state": "saddle 3", "is": "a saddle", "energy_eV": 1.2, "lengths_Å": {"Ge305–Si27": 2.39, "Ge305–H303": 1.7, "H307–H306": 0.74, "Ge305–H306": 4.72, "Ge305–H307": 4.19, "Si27–H303": 1.89}, "angles_deg": {"H306–Ge305–Si27": 90, "H307–Ge305–Si27": 95, "H303–Si27–Ge305": 45, "H306–Ge305–H303": 81, "H307–Ge305–H303": 88, "Si27–H303–Ge305": 84, "Ge305–H306–H307": 41, "Ge305–H307–H306": 132}, "imaginary_wavenumber_per_cm": 379, "stiff_vibrations_per_cm": [1542, 2046, 2086, 2166, 4414], "bonded_neighbours_Å": {"Si27": "H303 1.89, Si3 2.36, Si58 2.37, Si59 2.38, Ge305 2.39", "H303": "Ge305 1.70, Si27 1.89", "Ge305": "H309 1.54, H308 1.54, H303 1.70, Si27 2.39", "H306": "H307 0.74", "H307": "H306 0.74"}, "loewdin_charges_e": {"Si27": 0.18, "H303": -0.01, "Ge305": 0.06, "H306": 0.04, "H307": 0.04, "mean of all atoms": 0.04}, "gap_eV": {"r²SCAN+rVV10": 1.84, "HSE06-D3(BJ)": 2.26}, "dipole_e_Å": 0.45}, {"state": "the path's end", "is": "a minimum", "energy_eV": -0.17, "lengths_Å": {"Ge305–Si27": 2.39, "Ge305–H303": 1.52, "H307–H306": 0.74, "Ge305–H306": 4.6, "Ge305–H307": 4.06, "Si27–H303": 3.29}, "stiff_vibrations_per_cm": [2106, 2123, 2140, 2162, 4415], "bonded_neighbours_Å": {"Si27": "Si59 2.35, Si3 2.35, Si58 2.37, Ge305 2.39", "H303": "Ge305 1.52", "Ge305": "H303 1.52, H309 1.53, H308 1.53, Si27 2.39", "H306": "H307 0.74", "H307": "H306 0.74"}, "loewdin_charges_e": {"Si27": 0.02, "H303": -0.04, "Ge305": 0.23, "H306": 0.04, "H307": 0.04, "mean of all atoms": 0.04}, "gap_eV": {"r²SCAN+rVV10": 1.97, "HSE06-D3(BJ)": 2.43}, "dipole_e_Å": 0.42}, {"state": "the surface after the step", "is": "a minimum", "lengths_Å": {"Ge305–Si27": 2.39, "Ge305–H303": 1.52, "Si27–H303": 3.29}, "stiff_vibrations_per_cm": [2109, 2124, 2140, 2161], "bonded_neighbours_Å": {"Si27": "Si59 2.35, Si3 2.35, Si58 2.37, Ge305 2.39", "H303": "Ge305 1.52", "Ge305": "H303 1.52, H309 1.53, H308 1.53, Si27 2.39"}, "loewdin_charges_e": {"Si27": 0.02, "H303": -0.04, "Ge305": 0.24, "mean of all atoms": 0.04}, "gap_eV": {"r²SCAN+rVV10": 1.97, "HSE06-D3(BJ)": 2.43}, "band_edges_from_the_vacuum_eV": {"r²SCAN+rVV10": {"highest_filled": -5.4, "lowest_empty": -3.43}, "HSE06-D3(BJ)": {"highest_filled": -5.66, "lowest_empty": -3.23}}, "dipole_e_Å": 0.42}, {"state": "the leaving gas", "is": "a molecule of H₂", "lengths_Å": {"H307–H306": 0.74}, "stiff_vibrations_per_cm": [4429], "bonded_neighbours_Å": {"H306": "H307 0.74", "H307": "H306 0.74"}, "loewdin_charges_e": {"H306": 0.04, "H307": 0.04, "mean of all atoms": 0.04}, "homo_lumo_gap_eV": {"r²SCAN+rVV10": 10.91, "HSE06-D3(BJ)": 11.49}}]}, "structures": {"about": "Positions in Å of the reacting groups and the atoms that hold them, with the vacuum along +z. The slab is periodic in its plane, so two bonded atoms may be printed a cell apart. The minima and saddles are r²SCAN+rVV10's.", "the path's start": "Si3 8.41 15.38 15.00; Si27 7.77 13.48 13.77; Si58 5.76 13.47 12.51; Si59 9.61 13.39 12.33; H303 7.82 12.25 14.62; Ge305 5.89 12.21 17.04; H306 5.75 13.49 16.23; H307 5.76 11.01 16.10; H308 7.25 12.19 17.72; H309 4.78 12.16 18.08", "saddle 1": "Si3 8.41 15.38 15.00; Si27 7.77 13.48 13.76; Si58 5.77 13.47 12.50; Si59 9.61 13.39 12.32; H303 7.83 12.24 14.60; Ge305 6.05 12.49 17.21; H306 5.61 12.20 15.75; H307 5.87 11.09 16.27; H308 7.48 11.98 17.40; H309 5.07 11.79 18.16", "saddle 2": "Si3 8.48 15.40 15.02; Si27 7.73 13.50 13.82; Si58 5.76 13.47 12.48; Si59 9.60 13.40 12.35; H303 7.89 12.21 14.58; Ge305 5.88 13.53 15.98; H306 9.85 12.64 16.96; H307 9.21 12.68 17.33; H308 6.09 14.08 17.44; H309 5.94 12.00 16.36", "saddle 3": "Si3 8.44 15.49 15.00; Si27 7.70 13.59 13.81; Si58 5.74 13.49 12.49; Si59 9.58 13.38 12.37; H303 7.98 11.77 14.22; Ge305 7.06 12.13 15.60; H306 11.36 12.50 17.50; H307 10.65 12.51 17.72; H308 8.17 11.50 16.46; H309 6.07 11.02 15.19", "the path's end": "Si3 8.40 15.48 14.96; Si27 7.77 13.53 13.81; Si58 5.78 13.47 12.53; Si59 9.61 13.38 12.36; H303 9.14 11.04 15.48; Ge305 8.00 12.03 15.66; H306 12.26 12.08 17.40; H307 11.55 12.11 17.62; H308 8.35 12.90 16.87; H309 6.71 11.28 15.99"}, "notes_on_the_results": {"doubts": ["Ge305–H306 parted between intermediate 1 and intermediate 2, where no saddle was located, so the saddles given are those of other parts of the step."]}, "run_times": ["relaxations with the learned potential PET-MAD and D3(BJ) (304 atoms): 45 s on 8 vCPUs (AMD EPYC).", "search for the step's paths with the learned potential PET-MAD and D3(BJ) (309 atoms): 7,112 s on 16 vCPUs (Intel Xeon).", "r²SCAN+rVV10 relaxation in our DFT code, with the learned potential PET-MAD choosing the steps, 4 runs (304 to 309 atoms): 172 to 484 s each on 16 vCPUs (AMD EPYC, Intel Xeon).", "a run of our DFT code that needed more memory, 15 runs (304 to 309 atoms): 141 to 760 s each on 16 vCPUs (AMD EPYC, Intel Xeon).", "r²SCAN+rVV10 single point in our DFT code, with a search for lower electronic states, 12 runs (304 to 309 atoms): 176 to 503 s each on 32 vCPUs (AMD EPYC, Intel Xeon).", "r²SCAN+rVV10 relaxation of a molecule in our DFT code, with the learned potential PET-MAD choosing the steps, 2 runs (2 to 5 atoms): 18 to 20 s each on 8 vCPUs (AMD EPYC).", "r²SCAN+rVV10 single point of a molecule in our DFT code, with a search for lower electronic states, 2 runs (2 to 5 atoms): 19 to 38 s each on 8 vCPUs (AMD EPYC).", "r²SCAN+rVV10 search for saddles and their ends in our DFT code, with the learned potential PET-MAD choosing the steps (309 atoms): 13,300 s on 16 vCPUs (AMD EPYC).", "rev-vdW-DF2 single point of a molecule in our DFT code, with a search for lower electronic states, 2 runs (2 to 5 atoms): 7 to 11 s each on 8 vCPUs (AMD EPYC).", "RPBE single point of a molecule in our DFT code, with a search for lower electronic states, 2 runs (2 to 5 atoms): 5 to 6 s each on 8 vCPUs (AMD EPYC).", "HSE06-D3(BJ) single point of a molecule in our DFT code, with a search for lower electronic states, 2 runs (2 to 5 atoms): 15 to 16 s each on 8 vCPUs (AMD EPYC).", "ωB97M-V single point of a molecule in our DFT code, with a search for lower electronic states, 2 runs (2 to 5 atoms): 36 to 41 s each on 8 vCPUs (AMD EPYC).", "rev-vdW-DF2 single point in our DFT code, with a search for lower electronic states (304 atoms): 209 s on 32 vCPUs (Intel Xeon).", "RPBE single point in our DFT code, with a search for lower electronic states (304 atoms): 386 s on 16 vCPUs (AMD EPYC).", "HSE06-D3(BJ) single point in our DFT code, with a search for lower electronic states (304 atoms): 48 s on one H100.", "ωB97M-V single point in our DFT code, with a search for lower electronic states (304 atoms): 264 s on one H200.", "rev-vdW-DF2 single points on 6 structures in our DFT code, with a search for lower electronic states (309 atoms): 1,114 s on 32 vCPUs (AMD EPYC).", "RPBE single points on 6 structures in our DFT code, with a search for lower electronic states (309 atoms): 970 s on 32 vCPUs (AMD EPYC).", "HSE06-D3(BJ) single points on 6 structures in our DFT code, with a search for lower electronic states (309 atoms): 278 s on one H200.", "ωB97M-V single points on 6 structures in our DFT code, with a search for lower electronic states (309 atoms): 1,744 s on one H200.", "r²SCAN+rVV10 force constants by finite differences in our DFT code, 7 runs (304 to 309 atoms): 2,903 to 4,993 s each on 16 vCPUs (AMD EPYC, Intel Xeon).", "r²SCAN+rVV10 force constants by finite differences in our DFT code, 2 runs (2 to 5 atoms): 19 to 53 s each on 8 vCPUs (AMD EPYC).", "single points of a molecule or a capped cluster in HSE06-D3(BJ), ωB97M-V, r²SCAN+rVV10, in a triple-zeta basis, in our DFT code, 9 runs (2 to 19 atoms): 4 to 16 s each on 8 vCPUs (AMD EPYC).", "CCSD(T) of a molecule or a capped cluster in a triple-zeta basis, with MP2 in a quadruple-zeta one, in our DFT code, 3 runs (2 to 14 atoms): 5 to 83 s each on 8 vCPUs (AMD EPYC, Intel Xeon).", "CCSD(T) of a molecule or a capped cluster in a triple-zeta basis, with MP2 in a quadruple-zeta one, in our DFT code, 6 runs (17 to 19 atoms): 51 to 97 s each on 16 vCPUs (AMD EPYC)."]}